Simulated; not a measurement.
{"formula": "KVO3", "space_group": "Pbcm", "property": "permittivity and refractive index", "units": {}, "notes": ["The starting structure is a measured one from the Crystallography Open Database, with 20 atoms in the primitive cell.", "The ground states with a U are in PBE+U (U = 2.4 eV on V).", "A method without structure_from relaxed the crystal itself. Its time sums all of its runs on this crystal, with any search of magnetic orders. A method with structure_from starts from that ground state, whose runs its time leaves out, and so does one with relaxed_again_from, which then relaxes the crystal by its own method. Runs on elements and free atoms, which many crystals share, are mostly left out too. Machines differ, so like runs' times can differ severalfold. K-points are counted before symmetry."], "notes_on_several_methods": [{"methods": ["B3LYP", "HSE06", "HSE06+D3", "HSEsol", "PBE0", "r²SCAN0", "r²SCANh"], "note": "The force constants come from a coarser k-mesh than usual, and are corrected by the change that r²SCAN shows between the two."}], "calculated": {"the local density approximation": [{"method": "LDA", "program": "our DFT code", "structure_from": "LDA", "calculation": "the dielectric response", "qualified_as": {"refractive index": "of the electrons alone, at long wavelengths", "birefringence": "of the electrons alone, at long wavelengths; in size"}, "caution": "Some of these results are doubtful; see the notes after them.", "values": {"electronic permittivity": 3.56, "refractive index": 1.89, "birefringence": 0.142}, "details": {"electronic permittivity": "a mean over directions, with 3.24 along a, 3.68 along b and 3.77 along c of the calculated Pbcm cell", "refractive index": "a mean over directions, with 1.8 along a, 1.92 along b and 1.94 along c of the calculated Pbcm cell"}, "vCPU_hours": 0.093, "longest_run": "Our DFT code, LDA DFPT Γ-point phonons, permittivity and Born charges with their ground state (20 atoms, 36 k-points, further k-points of its own for the field's response): 21 s on 16 vCPUs (AMD EPYC)", "notes_on_the_results": {"notes": ["The static permittivity is too unsure to count as a result. It rests on a polar vibration so soft, at 41 cm⁻¹, that a small error in the forces would change it by more than a fifth."]}}], "GGAs": [{"method": "BLYP", "program": "our DFT code", "structure_from": "BLYP", "calculation": "the dielectric response", "qualified_as": {"refractive index": "of the electrons alone, at long wavelengths", "birefringence": "of the electrons alone, at long wavelengths; in size"}, "caution": "Some of these results are doubtful; see the notes after them.", "values": {"electronic permittivity": 3.08, "refractive index": 1.76, "birefringence": 0.167}, "details": {"electronic permittivity": "a mean over directions, with 2.8 along a, 3.05 along b and 3.39 along c of the calculated Pbcm cell", "refractive index": "a mean over directions, with 1.67 along a, 1.75 along b and 1.84 along c of the calculated Pbcm cell"}, "vCPU_hours": 0.42, "longest_run": "Our DFT code, BLYP DFPT Γ-point phonons, permittivity and Born charges with their ground state (20 atoms, 48 k-points, further k-points of its own for the field's response): 94 s on 16 vCPUs (Intel Xeon)", "notes_on_the_results": {"notes": ["The static permittivity is too unsure to count as a result. A polar vibration, at 23i cm⁻¹, is too near zero to tell whether the crystal would distort, since for such a vibration a real frequency under 26 cm⁻¹ can't be told from an imaginary one."]}}, {"method": "PBE", "program": "our DFT code", "structure_from": "PBE", "calculation": "the dielectric response", "qualified_as": {"refractive index": "of the electrons alone, at long wavelengths", "birefringence": "of the electrons alone, at long wavelengths; in size"}, "caution": "Some of these results are doubtful; see the notes after them.", "values": {"electronic permittivity": 3.16, "refractive index": 1.78, "birefringence": 0.158}, "details": {"electronic permittivity": "a mean over directions, with 2.88 along a, 3.16 along b and 3.44 along c of the calculated Pbcm cell", "refractive index": "a mean over directions, with 1.7 along a, 1.78 along b and 1.85 along c of the calculated Pbcm cell"}, "vCPU_hours": 0.53, "longest_run": "Our DFT code, PBE DFPT Γ-point phonons, permittivity and Born charges with their ground state (20 atoms, 36 k-points): 2.0 min on 16 vCPUs (AMD EPYC)", "notes_on_the_results": {"notes": ["The static permittivity is too unsure to count as a result. A polar vibration, at 20 cm⁻¹, is too near zero to tell whether the crystal would distort, since for such a vibration a real frequency under 26 cm⁻¹ can't be told from an imaginary one."]}}, {"method": "PBEsol", "program": "our DFT code", "structure_from": "PBEsol", "calculation": "the dielectric response", "qualified_as": {"refractive index": "of the electrons alone, at long wavelengths", "birefringence": "of the electrons alone, at long wavelengths; in size"}, "caution": "Some of these results are doubtful; see the notes after them.", "values": {"electronic permittivity": 3.34, "refractive index": 1.83, "birefringence": 0.15}, "details": {"electronic permittivity": "a mean over directions, with 3.04 along a, 3.39 along b and 3.59 along c of the calculated Pbcm cell", "refractive index": "a mean over directions, with 1.74 along a, 1.84 along b and 1.89 along c of the calculated Pbcm cell"}, "vCPU_hours": 0.14, "longest_run": "Our DFT code, PBEsol DFPT Γ-point phonons, permittivity and Born charges with their ground state (20 atoms, 36 k-points, further k-points of its own for the field's response): 32 s on 16 vCPUs (Intel Xeon)", "notes_on_the_results": {"notes": ["The static permittivity is too unsure to count as a result. It rests on a polar vibration so soft, at 32 cm⁻¹, that a small error in the forces would change it by more than a fifth."]}}, {"method": "revPBE", "program": "our DFT code", "structure_from": "revPBE", "calculation": "the dielectric response", "qualified_as": {"refractive index": "of the electrons alone, at long wavelengths", "birefringence": "of the electrons alone, at long wavelengths; in size"}, "caution": "Some of these results are doubtful; see the notes after them.", "values": {"electronic permittivity": 2.95, "refractive index": 1.72, "birefringence": 0.16}, "details": {"electronic permittivity": "a mean over directions, with 2.7 along a, 2.9 along b and 3.25 along c of the calculated Pbcm cell", "refractive index": "a mean over directions, with 1.64 along a, 1.7 along b and 1.8 along c of the calculated Pbcm cell"}, "vCPU_hours": 0.11, "longest_run": "Our DFT code, revPBE DFPT Γ-point phonons, permittivity and Born charges with their ground state (20 atoms, 24 k-points, 24-point k-mesh for the density and further k-points of its own for the field's response): 24 s on 16 vCPUs (AMD EPYC)", "notes_on_the_results": {"notes": ["The static permittivity is too unsure to count as a result. A polar vibration, at 16i cm⁻¹, is too near zero to tell whether the crystal would distort, since for such a vibration a real frequency under 26 cm⁻¹ can't be told from an imaginary one."]}}, {"method": "RPBE", "program": "our DFT code", "structure_from": "RPBE", "calculation": "the dielectric response", "qualified_as": {"refractive index": "of the electrons alone, at long wavelengths", "birefringence": "of the electrons alone, at long wavelengths; in size"}, "caution": "Some of these results are doubtful; see the notes after them.", "values": {"electronic permittivity": 2.92, "refractive index": 1.71, "birefringence": 0.16}, "details": {"electronic permittivity": "a mean over directions, with 2.67 along a, 2.86 along b and 3.22 along c of the calculated Pbcm cell", "refractive index": "a mean over directions, with 1.63 along a, 1.69 along b and 1.79 along c of the calculated Pbcm cell"}, "vCPU_hours": 0.11, "longest_run": "Our DFT code, RPBE DFPT Γ-point phonons, permittivity and Born charges with their ground state (20 atoms, 24 k-points, 24-point k-mesh for the density and further k-points of its own for the field's response): 24 s on 16 vCPUs (AMD EPYC)", "notes_on_the_results": {"notes": ["The static permittivity is too unsure to count as a result. A polar vibration, at 14i cm⁻¹, is too near zero to tell whether the crystal would distort, since for such a vibration a real frequency under 26 cm⁻¹ can't be told from an imaginary one."]}}], "GGAs with dispersion forces": [{"method": "PBE+D3", "program": "our DFT code", "structure_from": "PBE+D3", "calculation": "the dielectric response", "qualified_as": {"refractive index": "of the electrons alone, at long wavelengths", "birefringence": "of the electrons alone, at long wavelengths; in size"}, "values": {"static permittivity": 12.8, "electronic permittivity": 3.31, "refractive index": 1.82, "birefringence": 0.156}, "details": {"static permittivity": "a mean over directions, with 6.47 along a, 6.31 along b and 25.7 along c of the calculated Pbcm cell", "electronic permittivity": "a mean over directions, with 3 along a, 3.36 along b and 3.56 along c of the calculated Pbcm cell", "refractive index": "a mean over directions, with 1.73 along a, 1.83 along b and 1.89 along c of the calculated Pbcm cell"}, "vCPU_hours": 0.83, "longest_run": "Our DFT code, PBE+D3 DFPT Γ-point phonons, permittivity and Born charges with their ground state (20 atoms, 36 k-points): 3.1 min on 16 vCPUs (Intel Xeon)"}, {"method": "revPBE+D3", "program": "our DFT code", "structure_from": "revPBE+D3", "calculation": "the dielectric response", "qualified_as": {"refractive index": "of the electrons alone, at long wavelengths", "birefringence": "of the electrons alone, at long wavelengths; in size"}, "values": {"static permittivity": 11.1, "electronic permittivity": 3.25, "refractive index": 1.8, "birefringence": 0.159}, "details": {"static permittivity": "a mean over directions, with 6.36 along a, 6.24 along b and 20.8 along c of the calculated Pbcm cell", "electronic permittivity": "a mean over directions, with 2.94 along a, 3.29 along b and 3.51 along c of the calculated Pbcm cell", "refractive index": "a mean over directions, with 1.71 along a, 1.81 along b and 1.87 along c of the calculated Pbcm cell"}, "vCPU_hours": 0.14, "longest_run": "Our DFT code, revPBE+D3 DFPT Γ-point phonons, permittivity and Born charges with their ground state (20 atoms, 36 k-points, further k-points of its own for the field's response): 32 s on 16 vCPUs (Intel Xeon)"}], "meta-GGAs": [{"method": "r²SCAN", "program": "our DFT code", "structure_from": "r²SCAN", "calculation": "the dielectric response", "qualified_as": {"refractive index": "of the electrons alone, at long wavelengths", "birefringence": "of the electrons alone, at long wavelengths; in size"}, "values": {"static permittivity": 12.4, "electronic permittivity": 3.15, "refractive index": 1.77, "birefringence": 0.126}, "details": {"static permittivity": "a mean over directions, with 6.29 along a, 6.05 along b and 24.8 along c of the calculated Pbcm cell", "electronic permittivity": "a mean over directions, with 2.89 along a, 3.21 along b and 3.34 along c of the calculated Pbcm cell", "refractive index": "a mean over directions, with 1.7 along a, 1.79 along b and 1.83 along c of the calculated Pbcm cell"}, "vCPU_hours": 0.24, "longest_run": "Our DFT code, r²SCAN DFPT Γ-point phonons, permittivity and Born charges with their ground state (20 atoms, 36 k-points, further k-points of its own for the field's response): 54 s on 16 vCPUs (Intel Xeon)"}, {"method": "r²SCAN", "program": "VASP 6.6.1", "structure_from": "r²SCAN", "calculation": "the dielectric response", "qualified_as": {"refractive index": "of the electrons alone, at long wavelengths", "birefringence": "of the electrons alone, at long wavelengths; in size"}, "notes": ["VASP calculated the response to a field from finite fields, and the vibrations at Γ from displacements in r²SCAN, for the crystal as our DFT code relaxed it."], "values": {"static permittivity": 12.9, "electronic permittivity": 3.14, "refractive index": 1.77, "birefringence": 0.124}, "details": {"static permittivity": "a mean over directions, with 6.29 along a, 6.07 along b and 26.4 along c of the calculated Pbcm cell", "electronic permittivity": "a mean over directions, with 2.89 along a, 3.2 along b and 3.33 along c of the calculated Pbcm cell", "refractive index": "a mean over directions, with 1.7 along a, 1.79 along b and 1.82 along c of the calculated Pbcm cell"}}, {"method": "r²SCAN", "program": "our DFT code", "structure_from": "r²SCAN+rVV10", "calculation": "the dielectric response", "qualified_as": {"refractive index": "of the electrons alone, at long wavelengths", "birefringence": "of the electrons alone, at long wavelengths; in size"}, "values": {"electronic permittivity": 3.22, "refractive index": 1.79, "birefringence": 0.123}, "details": {"electronic permittivity": "a mean over directions, with 2.96 along a, 3.31 along b and 3.4 along c of the calculated Pbcm cell", "refractive index": "a mean over directions, with 1.72 along a, 1.82 along b and 1.84 along c of the calculated Pbcm cell"}, "vCPU_hours": 0.25, "longest_run": "Our DFT code, r²SCAN+rVV10 finite-difference Γ-point phonons with their ground state (20 atoms, 36 k-points): 47 s on 16 vCPUs (AMD EPYC)", "time_is_shared_with": ["r²SCAN+rVV10"]}, {"method": "r²SCAN", "program": "our DFT code", "structure_from": "r²SCAN+D4", "calculation": "the dielectric response", "qualified_as": {"refractive index": "of the electrons alone, at long wavelengths", "birefringence": "of the electrons alone, at long wavelengths; in size"}, "values": {"electronic permittivity": 3.18, "refractive index": 1.78, "birefringence": 0.125}, "details": {"electronic permittivity": "a mean over directions, with 2.92 along a, 3.26 along b and 3.36 along c of the calculated Pbcm cell", "refractive index": "a mean over directions, with 1.71 along a, 1.8 along b and 1.83 along c of the calculated Pbcm cell"}, "vCPU_hours": 0.39, "longest_run": "Our DFT code, r²SCAN+D4 finite-difference Γ-point phonons with their ground state (20 atoms, 36 k-points): 68 s on 16 vCPUs (AMD EPYC)", "time_is_shared_with": ["r²SCAN+D4"]}, {"method": "r²SCAN+D3", "program": "our DFT code", "structure_from": "r²SCAN+D3", "calculation": "the dielectric response", "qualified_as": {"refractive index": "of the electrons alone, at long wavelengths", "birefringence": "of the electrons alone, at long wavelengths; in size"}, "values": {"static permittivity": 11.0, "electronic permittivity": 3.21, "refractive index": 1.79, "birefringence": 0.124}, "details": {"static permittivity": "a mean over directions, with 5.92 along a, 5.98 along b and 21 along c of the calculated Pbcm cell", "electronic permittivity": "a mean over directions, with 2.94 along a, 3.29 along b and 3.38 along c of the calculated Pbcm cell", "refractive index": "a mean over directions, with 1.72 along a, 1.81 along b and 1.84 along c of the calculated Pbcm cell"}, "vCPU_hours": 0.12, "longest_run": "Our DFT code, r²SCAN+D3 DFPT Γ-point phonons, permittivity and Born charges with their ground state (20 atoms, 36 k-points, further k-points of its own for the field's response): 27 s on 16 vCPUs (AMD EPYC)"}, {"method": "r²SCAN+D4", "program": "our DFT code", "structure_from": "r²SCAN+D4", "calculation": "the dielectric response", "values": {"static permittivity": 11.4}, "details": {"static permittivity": "a mean over directions, with 6.07 along a, 6.01 along b and 22 along c of the calculated Pbcm cell"}, "vCPU_hours": 0.39, "longest_run": "Our DFT code, r²SCAN+D4 finite-difference Γ-point phonons with their ground state (20 atoms, 36 k-points): 68 s on 16 vCPUs (AMD EPYC)", "time_is_shared_with": ["r²SCAN"]}, {"method": "r²SCAN+rVV10", "program": "our DFT code", "structure_from": "r²SCAN+rVV10", "calculation": "the dielectric response", "values": {"static permittivity": 10.6}, "details": {"static permittivity": "a mean over directions, with 5.84 along a, 5.96 along b and 20 along c of the calculated Pbcm cell"}, "vCPU_hours": 0.25, "longest_run": "Our DFT code, r²SCAN+rVV10 finite-difference Γ-point phonons with their ground state (20 atoms, 36 k-points): 47 s on 16 vCPUs (AMD EPYC)", "time_is_shared_with": ["r²SCAN"]}], "functionals with a Hubbard U": [{"method": "PBE+U", "program": "our DFT code", "structure_from": "PBE+U", "calculation": "the dielectric response", "qualified_as": {"refractive index": "of the electrons alone, at long wavelengths", "birefringence": "of the electrons alone, at long wavelengths; in size"}, "caution": "Some of these results are doubtful; see the notes after them.", "values": {"electronic permittivity": 3.14, "refractive index": 1.77, "birefringence": 0.137}, "details": {"electronic permittivity": "a mean over directions, with 2.89 along a, 3.17 along b and 3.38 along c of the calculated Pbcm cell", "refractive index": "a mean over directions, with 1.7 along a, 1.78 along b and 1.84 along c of the calculated Pbcm cell"}, "vCPU_hours": 1.2, "longest_run": "Our DFT code, PBE+U DFPT Γ-point phonons, permittivity and Born charges with their ground state (20 atoms, 36 k-points): 4.5 min on 16 vCPUs (Intel Xeon)", "notes_on_the_results": {"notes": ["The static permittivity is too unsure to count as a result. A polar vibration, at 20 cm⁻¹, is too near zero to tell whether the crystal would distort, since for such a vibration a real frequency under 26 cm⁻¹ can't be told from an imaginary one."]}}], "hybrid functionals": [{"method": "B3LYP", "program": "our DFT code", "structure_from": "B3LYP", "calculation": "the dielectric response", "qualified_as": {"refractive index": "of the electrons alone, at long wavelengths", "birefringence": "of the electrons alone, at long wavelengths; in size"}, "caution": "Some of these results are doubtful; see the notes after them.", "values": {"electronic permittivity": 2.88, "refractive index": 1.7, "birefringence": 0.0992}, "details": {"electronic permittivity": "a mean over directions, with 2.7 along a, 2.9 along b and 3.04 along c of the calculated Pbcm cell", "refractive index": "a mean over directions, with 1.64 along a, 1.7 along b and 1.74 along c of the calculated Pbcm cell"}, "vCPU_hours": 17, "longest_run": "Our DFT code, B3LYP DFPT Γ-point phonons with their ground state (20 atoms, 18 k-points): 27 min on 32 vCPUs (Intel Xeon)", "notes_on_the_results": {"notes": ["The static permittivity is too unsure to count as a result. A polar vibration, at 6i cm⁻¹, is too near zero to tell whether the crystal would distort, since for such a vibration a real frequency under 26 cm⁻¹ can't be told from an imaginary one."]}}, {"method": "HSE06", "program": "our DFT code", "structure_from": "HSE06", "calculation": "the dielectric response", "qualified_as": {"refractive index": "of the electrons alone, at long wavelengths", "birefringence": "of the electrons alone, at long wavelengths; in size"}, "caution": "Some of these results are doubtful; see the notes after them.", "values": {"electronic permittivity": 2.89, "refractive index": 1.7, "birefringence": 0.0845}, "details": {"electronic permittivity": "a mean over directions, with 2.72 along a, 2.93 along b and 3.01 along c of the calculated Pbcm cell", "refractive index": "a mean over directions, with 1.65 along a, 1.71 along b and 1.73 along c of the calculated Pbcm cell"}, "vCPU_hours": 2.8, "longest_run": "Our DFT code, HSE06 DFPT permittivity and Born charges with their ground state (20 atoms, 8 k-points): 4.8 min on 16 vCPUs (Intel Xeon)", "notes_on_the_results": {"notes": ["The static permittivity is too unsure to count as a result. It rests on a polar vibration so soft, at 27 cm⁻¹, that a small error in the forces would change it by more than a fifth."]}}, {"method": "HSE06+D3", "program": "our DFT code", "structure_from": "HSE06+D3", "calculation": "the dielectric response", "qualified_as": {"refractive index": "of the electrons alone, at long wavelengths", "birefringence": "of the electrons alone, at long wavelengths; in size"}, "values": {"static permittivity": 11.2, "electronic permittivity": 3.03, "refractive index": 1.74, "birefringence": 0.0798}, "details": {"static permittivity": "a mean over directions, with 5.98 along a, 5.94 along b and 21.5 along c of the calculated Pbcm cell", "electronic permittivity": "a mean over directions, with 2.85 along a, 3.12 along b and 3.13 along c of the calculated Pbcm cell", "refractive index": "a mean over directions, with 1.69 along a, 1.77 along b and 1.77 along c of the calculated Pbcm cell"}, "vCPU_hours": 3.5, "longest_run": "Our DFT code, HSE06+D3 DFPT Γ-point phonons with their ground state (20 atoms, 18 k-points): 6.4 min on 16 vCPUs (Intel Xeon)"}, {"method": "HSEsol", "program": "our DFT code", "structure_from": "HSEsol", "calculation": "the dielectric response", "qualified_as": {"refractive index": "of the electrons alone, at long wavelengths", "birefringence": "of the electrons alone, at long wavelengths; in size"}, "caution": "Some of these results are doubtful; see the notes after them.", "values": {"electronic permittivity": 3.0, "refractive index": 1.73, "birefringence": 0.0803}, "details": {"electronic permittivity": "a mean over directions, with 2.83 along a, 3.07 along b and 3.11 along c of the calculated Pbcm cell", "refractive index": "a mean over directions, with 1.68 along a, 1.75 along b and 1.76 along c of the calculated Pbcm cell"}, "vCPU_hours": 5.8, "longest_run": "Our DFT code, HSEsol DFPT Γ-point phonons with their ground state (20 atoms, 18 k-points): 18 min on 16 vCPUs (AMD EPYC)", "notes_on_the_results": {"notes": ["The static permittivity is too unsure to count as a result. It rests on a polar vibration so soft, at 35 cm⁻¹, that a small error in the forces would change it by more than a fifth."]}}, {"method": "PBE0", "program": "our DFT code", "structure_from": "PBE0", "calculation": "the dielectric response", "qualified_as": {"refractive index": "of the electrons alone, at long wavelengths", "birefringence": "of the electrons alone, at long wavelengths; in size"}, "caution": "Some of these results are doubtful; see the notes after them.", "values": {"electronic permittivity": 2.88, "refractive index": 1.7, "birefringence": 0.0819}, "details": {"electronic permittivity": "a mean over directions, with 2.72 along a, 2.93 along b and 3 along c of the calculated Pbcm cell", "refractive index": "a mean over directions, with 1.65 along a, 1.71 along b and 1.73 along c of the calculated Pbcm cell"}, "vCPU_hours": 6.4, "longest_run": "Our DFT code, PBE0 DFPT Γ-point phonons with their ground state (20 atoms, 18 k-points): 20 min on 16 vCPUs (AMD EPYC)", "notes_on_the_results": {"notes": ["The static permittivity is too unsure to count as a result. It rests on a polar vibration so soft, at 28 cm⁻¹, that a small error in the forces would change it by more than a fifth."]}}, {"method": "r²SCAN0", "program": "our DFT code", "structure_from": "r²SCAN0", "calculation": "the dielectric response", "qualified_as": {"refractive index": "of the electrons alone, at long wavelengths", "birefringence": "of the electrons alone, at long wavelengths; in size"}, "values": {"static permittivity": 11.9, "electronic permittivity": 2.9, "refractive index": 1.7, "birefringence": 0.0674}, "details": {"static permittivity": "a mean over directions, with 6.27 along a, 5.89 along b and 23.4 along c of the calculated Pbcm cell", "electronic permittivity": "a mean over directions, with 2.75 along a, 2.98 along b and 2.98 along c of the calculated Pbcm cell", "refractive index": "a mean over directions, with 1.66 along a, 1.73 along b and 1.73 along c of the calculated Pbcm cell"}, "vCPU_hours": 6.7, "longest_run": "Our DFT code, r²SCAN0 DFPT Γ-point phonons with their ground state (20 atoms, 18 k-points): 20 min on 16 vCPUs (AMD EPYC)"}, {"method": "r²SCANh", "program": "our DFT code", "structure_from": "r²SCANh", "calculation": "the dielectric response", "qualified_as": {"refractive index": "of the electrons alone, at long wavelengths", "birefringence": "of the electrons alone, at long wavelengths; in size"}, "values": {"static permittivity": 12.0, "electronic permittivity": 3.03, "refractive index": 1.74, "birefringence": 0.098}, "details": {"static permittivity": "a mean over directions, with 6.28 along a, 5.96 along b and 23.8 along c of the calculated Pbcm cell", "electronic permittivity": "a mean over directions, with 2.82 along a, 3.1 along b and 3.16 along c of the calculated Pbcm cell", "refractive index": "a mean over directions, with 1.68 along a, 1.76 along b and 1.78 along c of the calculated Pbcm cell"}, "vCPU_hours": 6.7, "longest_run": "Our DFT code, r²SCANh DFPT Γ-point phonons with their ground state (20 atoms, 18 k-points): 20 min on 16 vCPUs (AMD EPYC)"}]}}